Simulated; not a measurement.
{"formula": "Ba3Sc2TeO9", "space_group": "P6_3mc", "property": "refractive index and optical absorption", "method": {"name": "r²SCAN by independent particles, moved to HSE06's gap, without excitons, local fields, phonons or spin–orbit coupling", "program": "dft", "known_error": "In our tests on 54 crystals with direct gaps over 1.2 eV, it missed the refractive index measured below the gap by 3% on average, while Abbe numbers were about a quarter too high, and absorption near the edge was often only half the measured."}, "notes": ["If p, d or f levels of Te form a band edge, spin–orbit coupling mixes them, which can brighten a weak or forbidden transition, though not one that parity forbids.", "The remaining notes are on the crystal's structure and ground state.", "The gap in r²SCAN is typically 20 to 30% too narrow, by our tests."], "values": {"refractive_index_at_long_wavelengths": 1.95, "electronic_permittivity": 3.79, "refractive_index_at_589_nm": 1.98, "refractive_index_at_589_nm_by_polarisation": {"across c": 1.98, "along c": 1.97}, "birefringence_at_long_wavelengths": 0.012, "birefringence_at_589_nm": 0.013, "abbe_number": 41, "onset_of_direct_absorption_at_1_per_μm_eV": 5.55, "onset_above_band_gap_eV": 0.58, "onset_of_direct_absorption_at_10_per_μm_eV": 5.95, "direct_absorption_at_589_nm_per_μm": 0, "efficiency_of_an_ideal_solar_cell_0.5_μm_thick_by_direct_absorption_percent": 0.0}, "structure": {"cell": {"a": 5.89, "c": 14.598}, "sites": [["Ba", "2a", 0, 0, 0], ["Ba", "2b", "1/3", "2/3", 0.1515], ["Ba", "2b", "1/3", "2/3", 0.836], ["Sc", "2a", 0, 0, 0.2405], ["Sc", "2b", "1/3", "2/3", 0.5986], ["Te", "2b", "1/3", "2/3", 0.4018], ["O", "6c", 0.1631, 0.8369, 0.6629], ["O", "6c", 0.1765, 0.8235, 0.3286], ["O", "6c", 0.4838, 0.5162, 0.4839]], "relaxed_in": "r²SCAN", "starting_structure": "a guess, made by putting other elements into another crystal's structure, and relaxing or resizing it with learned potentials"}, "ground_state": {"method": "r²SCAN", "program": "dft", "energy_above_hull_meV_per_atom": 0, "magnetic_order": "none"}, "notes_on_the_results": {"notes": ["Every transition is moved up by 0.99 eV, which makes the least direct gap 4.97 eV, as in HSE06. That is also its band gap.", "The transition across r²SCAN's least direct gap, at Γ, is forbidden or nearly so: its Kane energy 2|p|²/m is under 0.01 eV. The first transition at that point whose mean Kane energy is 1 eV or more lies 0.69 eV higher.", "Direct absorption that is under 1 per μm, but can still matter in a thick piece, begins at the least direct gap of 4.97 eV.", "The polarisations' onsets lie close together: their spread, from where one reaches 1 per μm to where all do, is 0.05 eV.", "Up to 12 eV, the mean ε₂, smoothed, has peaks of 3.2 at 6.5 eV, 4.4 at 7.9 eV and 8.4 at 10.5 eV.", "The onsets share the error of HSE06's gap. In our tests on crystals other than halides to which it gave 4 to 6 eV, HSE06 missed 14 measured band gaps by 0.4 eV on average, nearly always too narrow, and 28 edges of absorption by as much, either way."]}, "run_times": {"this_property": ["HSE06 single point with band energies (30 atoms, 32 k-points, bands at 2 k-points): 66 s on 16 vCPUs (AMD EPYC).", "r²SCAN single point with independent-particle optics, 2 runs (30 atoms, 50 k-points): 1.9 min (1 k-point for the optics, 103 empty bands) and 68 min (143 empty bands) on 4 vCPUs (AMD EPYC).", "Together these used 5.0 vCPU-hours."]}}